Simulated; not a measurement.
{"formula": "Sr3Au3Al", "space_group": "C2/m", "property": "orbital make-up of the electronic states", "method": {"name": "r²SCAN, with Löwdin's projections of the states", "program": "our DFT code", "known_error": "In our tests on 61 crystals, our DFT code and VASP agreed within 0.05 eV on a centre and 1 point on a share nine times in ten, but another choice of orbitals often changes a share by 10 to 60% of itself, and typically moves a centre by 0.1 eV, or by 0.3 for an early metal's d and 0.7 for a metal's p."}, "notes": ["Our DFT code projects the states on free atoms' orbitals, made orthogonal by Löwdin's method, and our own script averages over energy, so counts and shares are approximate.", "A shell's centre is the mean energy of the middle 80% of its filled states, over all its element's atoms, and its marks are the means around their 10% and 90% points. Its count includes its share of the bonds, so a formally empty shell has one too.", "Energies are from the Fermi level, and states are counted down to −12 eV, or −17 for Al 3p. A shell may have gaps between its marks, so its centre is a mean and needn't be a level. Weight in a distant band can pull a mark far out, and the centre too.", "Densities of states are of both spins, and are converged to about 5%, except beside narrow peaks and in dips. Those at the Fermi level are averaged over about 0.1 eV, so beside a steep edge they take in its tail.", "The rest of the states lies in shells that aren't named, such as most elements' outer s, or in no orbital, as between the atoms. Most metals' empty p shells aren't projected on, so their neighbours' counts and shares take in part of that weight.", "The empty d shell of Sr is projected on for the shares, and not for the counts.", "The d shell of Sr is wide enough to take in part of the neighbours' states, so its weight at the Fermi level can be too high.", "These states are calculated without spin–orbit coupling, which would split Au 5d."], "structure": {"cell": {"a": 11.846, "b": 4.455, "c": 15.591, "beta": 110.67}, "sites": [["Sr", "4i", 0.019, 0, 0.3848], ["Sr", "4i", 0.1019, 0, 0.921], ["Sr", "4i", 0.2431, 0, 0.2326], ["Au", "4i", 0.3549, 0, 0.4551], ["Au", "4i", 0.3876, 0, 0.9217], ["Au", "4i", 0.4522, 0, 0.7543], ["Al", "4i", 0.2602, 0, 0.5881]], "relaxed_in": "r²SCAN", "starting_structure": "a calculated one from the Alexandria database"}, "values": {"filled_shells": {"Au 5d": {"electrons_per_atom": 9.8, "centre_eV": -4.85, "lower_mark_eV": -5.5, "upper_mark_eV": -4.0}, "Al 3p": {"electrons_per_atom": 2.7, "centre_eV": -2.65, "lower_mark_eV": -5.9, "upper_mark_eV": -0.2}}, "states_at_the_fermi_level_per_eV_per_atom": 0.61, "mean_states_per_eV_per_atom_in_ranges_from_the_fermi_level": {"−1.5 to 0 eV": 0.39, "−0.3 to 0 eV": 0.58, "0 to 0.3 eV": 0.6, "0 to 1.5 eV": 0.65}, "shares_at_the_fermi_level_percent": {"Sr 4d": 45, "Al 3p": 23, "Au 5d": 5, "the rest": 27}, "states_at_the_fermi_level_per_eV_per_atom_of_its_element": {"Sr 4d": 0.64, "Au 5d": 0.067, "Al 3p": 0.97}}, "ground_state": {"method": "r²SCAN", "program": "our DFT code", "energy_above_hull_meV_per_atom": 29, "magnetic_order": "none"}, "notes_on_the_results": {"notes": ["Within 1.5 eV of the Fermi level the density of states, per eV and atom and averaged over about 0.1 eV, is highest (0.80) at the upper end of that range. Within 1.5 eV of the Fermi level it is lowest (0.29) at −1.20 eV."]}, "run_times": {"this_property": ["Our DFT code, r²SCAN single point with density of states, 2 runs (14 atoms, 9×9×9 k-mesh, 16×16×16 k-mesh for the density of states): 4.2 to 5.2 min each on 16 vCPUs (AMD EPYC).", "Of these, the runs added for the analysis of the shells (methods run: r²SCAN) used 67 vCPU-minutes.", "Of these, the runs added for the analysis of the Fermi level (methods run: r²SCAN) used 83 vCPU-minutes.", "A calculation may also rest on runs that weren't added for it."]}}